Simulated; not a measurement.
{"formula": "Pd2Au6Bi", "space_group": "C2/m", "property": "Bader charges", "method": {"name": "r²SCAN, with Bader's analysis of the density", "program": "our DFT code", "known_error": "In our tests on over 100 crystals, our DFT code's and VASP's mean charges of an element differed by 0.01 e in the median, and by about 0.3 e at most, in perchlorates, where our DFT code's match a calculation with all the electrons."}, "notes": ["Sites are numbered by element in the order of the structure's list, and are given only where an element's atoms differ by 0.05 e or more.", "A Bader charge is not an oxidation state: in a salt it's usually smaller, and in an alloy it also counts how the atoms share the space.", "Our own script averages the atoms' charges, and gives any maximum of the density on a bond between two like atoms of a non-metal or metalloid to those atoms.", "Electrons between the atoms, as in an electride, count as an atom's unless the density has a maximum there.", "The values leave out spin–orbit coupling."], "structure": {"cell": {"a": 12.973, "b": 4.166, "c": 6.385, "beta": 110.08}, "sites": [["Pd", "4i", 0.4522, 0, 0.6781], ["Au", "4i", 0.1095, 0, 0.6469], ["Au", "4i", 0.2336, 0, 0.3449], ["Au", "4i", 0.3254, 0, 0.9903], ["Bi", "2a", 0, 0, 0]], "relaxed_in": "r²SCAN", "starting_structure": "a calculated one from the Alexandria database"}, "values": {"mean_charges_e": {"Pd": -0.04, "Au": -0.12, "Bi": 0.78}, "charges_of_unlike_sites_e": {"Au1": -0.12, "Au2": -0.09, "Au3": -0.14}, "mean_basin_volumes_Å3": {"Pd": 16.5, "Au": 18.3, "Bi": 19.2}}, "ground_state": {"method": "r²SCAN", "program": "our DFT code", "energy_above_hull_meV_per_atom": 62, "magnetic_order": "none"}, "run_times": {"this_property": ["Our DFT code, r²SCAN single point with Bader charges (9 atoms, 576 k-points): 17 s on 16 vCPUs (AMD EPYC)."]}}